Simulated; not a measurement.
{"series": "Wet etching by HF, with no further water molecules: Si(OH)₃ bound to N", "what_changes": "the group that leaves", "about": "These values are gathered from the members' own records, and the series may have further members that aren't given here. A pair of members is compared in the methods that have both. The methods disagree on it if two put it in opposite orders, each by more than any stated margin, and it's otherwise too close to tell if one is within that margin. Signs are counted likewise. A percentage is null where the mean size is within the margin. Agreement between methods doesn't show that they're right.", "quantities": [{"quantity": "the free-energy barrier at 25 °C, in kJ/mol, as the largest rise from the separate reactants, their complex or an intermediate", "methods_and_checks": ["Each cluster is a free molecule, whose name gives the bond that breaks after a dash, or as atoms 1 and 2 of its SMILES, and one step's rate isn't a film's etch rate. The functionals' values are def2-TZVPD single points by PySCF 2.15.1, in SMD water unless another continuum is named, on B3LYP-D4's structures, which a learned potential proposed, and with B3LYP-D4's vibrations. Any CCSD(T) is Psi4 1.11's DLPNO, with MP2's correction to the basis limit and ωB97M-V's solvation. The separate reactants are the cluster alone, and the etchant with its waters, each at 1 mol/L but for water, which is pure. Every method's barrier is along the path whose top is the lowest found by ωB97M-V, though it may start from a minimum beside that path, and every method's highest free energy is on that same path, which needn't be the lowest by the other methods. These calculations missed their check against measurements. ωB97M-V's barriers are 13 kJ/mol (17%) off on average for molecules in water, and order 49 of 53 clearly different pairs rightly, but its differences are about as far off as the measured ones are large. Against films' etch rates it's 27 kJ/mol (30%) off for Si, Ge and their compounds, and 44 (54%) too low for metals' oxides. It orders only 24 of 35 clear pairs of films rightly, and wrongly makes nitride faster than silica in dilute HF, and Ge slower than Si in H₂O₂."], "members": [{"member": "Si(OH)₃–NH₂", "note": "Associative.", "ωB97M-V": 19.8, "PBE0-D3(BJ)": 24.1, "r²SCAN-D4": 21.0, "LC-ωPBE-D3(BJ)": 26.2, "CCSD(T)": 25.6, "ωB97M-V in C-PCM": 19.8}, {"member": "Si(OH)₃–NHSiH₃", "note": "Associative.", "ωB97M-V": 50.2, "PBE0-D3(BJ)": 50.6, "r²SCAN-D4": 44.7, "LC-ωPBE-D3(BJ)": 49.3, "CCSD(T)": 60.3, "ωB97M-V in C-PCM": 53.7}], "agreement": {"margin": 4.0, "all methods": {"on_each_member's_sign": {"agree": 2, "disagree": 0}, "on_each_pair's_order": {"agree": 1, "disagree": 0}}, "PBE0-D3(BJ) against ωB97M-V": {"on_each_member's_sign": {"agree": 2, "disagree": 0}, "on_each_pair's_order": {"agree": 1, "disagree": 0}, "mean_difference": 2.35, "mean_absolute_difference_as_percent_of_the_mean_size": 6.7, "mean_absolute_difference_in_changes_between_members_as_percent_of_their_mean_size": 12.8}, "r²SCAN-D4 against ωB97M-V": {"on_each_member's_sign": {"agree": 2, "disagree": 0}, "on_each_pair's_order": {"agree": 1, "disagree": 0}, "mean_difference": -2.15, "mean_absolute_difference_as_percent_of_the_mean_size": 9.6, "mean_absolute_difference_in_changes_between_members_as_percent_of_their_mean_size": 22.0}, "LC-ωPBE-D3(BJ) against ωB97M-V": {"on_each_member's_sign": {"agree": 2, "disagree": 0}, "on_each_pair's_order": {"agree": 1, "disagree": 0}, "mean_difference": 2.75, "mean_absolute_difference_as_percent_of_the_mean_size": 10.4, "mean_absolute_difference_in_changes_between_members_as_percent_of_their_mean_size": 24.0}, "CCSD(T) against ωB97M-V": {"on_each_member's_sign": {"agree": 2, "disagree": 0}, "on_each_pair's_order": {"agree": 1, "disagree": 0}, "mean_difference": 7.95, "mean_absolute_difference_as_percent_of_the_mean_size": 22.7, "mean_absolute_difference_in_changes_between_members_as_percent_of_their_mean_size": 14.1}, "ωB97M-V in C-PCM against ωB97M-V": {"on_each_member's_sign": {"agree": 2, "disagree": 0}, "on_each_pair's_order": {"agree": 1, "disagree": 0}, "mean_difference": 1.75, "mean_absolute_difference_as_percent_of_the_mean_size": 5.0, "mean_absolute_difference_in_changes_between_members_as_percent_of_their_mean_size": 11.5}}}, {"quantity": "the path's highest free energy above the separate reactants at 25 °C, in kJ/mol", "methods_and_checks": ["Each cluster is a free molecule, whose name gives the bond that breaks after a dash, or as atoms 1 and 2 of its SMILES, and one step's rate isn't a film's etch rate. The functionals' values are def2-TZVPD single points by PySCF 2.15.1, in SMD water unless another continuum is named, on B3LYP-D4's structures, which a learned potential proposed, and with B3LYP-D4's vibrations. Any CCSD(T) is Psi4 1.11's DLPNO, with MP2's correction to the basis limit and ωB97M-V's solvation. The separate reactants are the cluster alone, and the etchant with its waters, each at 1 mol/L but for water, which is pure. Every method's barrier is along the path whose top is the lowest found by ωB97M-V, though it may start from a minimum beside that path, and every method's highest free energy is on that same path, which needn't be the lowest by the other methods. These calculations missed their check against measurements. ωB97M-V's barriers are 13 kJ/mol (17%) off on average for molecules in water, and order 49 of 53 clearly different pairs rightly, but its differences are about as far off as the measured ones are large. Against films' etch rates it's 27 kJ/mol (30%) off for Si, Ge and their compounds, and 44 (54%) too low for metals' oxides. It orders only 24 of 35 clear pairs of films rightly, and wrongly makes nitride faster than silica in dilute HF, and Ge slower than Si in H₂O₂."], "members": [{"member": "Si(OH)₃–NH₂", "ωB97M-V": 16.9, "PBE0-D3(BJ)": 17.0, "r²SCAN-D4": 9.3, "LC-ωPBE-D3(BJ)": 16.1, "CCSD(T)": 25.6, "ωB97M-V in C-PCM": 19.8}, {"member": "Si(OH)₃–NHSiH₃", "ωB97M-V": 50.2, "PBE0-D3(BJ)": 50.6, "r²SCAN-D4": 44.7, "LC-ωPBE-D3(BJ)": 49.3, "CCSD(T)": 60.3, "ωB97M-V in C-PCM": 53.7}], "agreement": {"margin": 4.0, "all methods": {"on_each_member's_sign": {"agree": 2, "disagree": 0}, "on_each_pair's_order": {"agree": 1, "disagree": 0}}, "PBE0-D3(BJ) against ωB97M-V": {"on_each_member's_sign": {"agree": 2, "disagree": 0}, "on_each_pair's_order": {"agree": 1, "disagree": 0}, "mean_difference": 0.25, "mean_absolute_difference_as_percent_of_the_mean_size": 0.7, "mean_absolute_difference_in_changes_between_members_as_percent_of_their_mean_size": 0.9}, "r²SCAN-D4 against ωB97M-V": {"on_each_member's_sign": {"agree": 2, "disagree": 0}, "on_each_pair's_order": {"agree": 1, "disagree": 0}, "mean_difference": -6.55, "mean_absolute_difference_as_percent_of_the_mean_size": 19.5, "mean_absolute_difference_in_changes_between_members_as_percent_of_their_mean_size": 6.3}, "LC-ωPBE-D3(BJ) against ωB97M-V": {"on_each_member's_sign": {"agree": 2, "disagree": 0}, "on_each_pair's_order": {"agree": 1, "disagree": 0}, "mean_difference": -0.85, "mean_absolute_difference_as_percent_of_the_mean_size": 2.5, "mean_absolute_difference_in_changes_between_members_as_percent_of_their_mean_size": 0.3}, "CCSD(T) against ωB97M-V": {"on_each_member's_sign": {"agree": 2, "disagree": 0}, "on_each_pair's_order": {"agree": 1, "disagree": 0}, "mean_difference": 9.4, "mean_absolute_difference_as_percent_of_the_mean_size": 28.0, "mean_absolute_difference_in_changes_between_members_as_percent_of_their_mean_size": 4.2}, "ωB97M-V in C-PCM against ωB97M-V": {"on_each_member's_sign": {"agree": 2, "disagree": 0}, "on_each_pair's_order": {"agree": 1, "disagree": 0}, "mean_difference": 3.2, "mean_absolute_difference_as_percent_of_the_mean_size": 9.5, "mean_absolute_difference_in_changes_between_members_as_percent_of_their_mean_size": 1.8}}}, {"quantity": "the free energy of the whole reaction with the neutral reagent, between separate molecules with no explicit water at 25 °C, in kJ/mol", "methods_and_checks": ["Each cluster is a free molecule, whose name gives the bond that breaks after a dash, or as atoms 1 and 2 of its SMILES, and one step's rate isn't a film's etch rate. The functionals' values are def2-TZVPD single points by PySCF 2.15.1, in SMD water unless another continuum is named, on B3LYP-D4's structures, which a learned potential proposed, and with B3LYP-D4's vibrations. Any CCSD(T) is Psi4 1.11's DLPNO, with MP2's correction to the basis limit and ωB97M-V's solvation. The separate reactants are the cluster alone, and the etchant with its waters, each at 1 mol/L but for water, which is pure.", "Against eight measured equilibria, ωB97M-V's net reactions are 28 kJ/mol (109%) too favourable for the four in which HF replaces a borate's OH, and 6 (47%) off on average for the rest.", "Against the NBS tables (Wagman et al., J. Phys. Chem. Ref. Data 11, Suppl. 2, 1982), ωB97M-V in SMD hydrates a lone HF 14 kJ/mol (43%) too weakly, and a water 4 kJ/mol (16%) too strongly, which by itself makes the side with HF too high."], "members": [{"member": "Si(OH)₃–NH₂", "ωB97M-V": -78.5, "PBE0-D3(BJ)": -75.1, "r²SCAN-D4": -83.5, "LC-ωPBE-D3(BJ)": -74.2, "CCSD(T)": -80.0, "ωB97M-V in C-PCM": -81.8}, {"member": "Si(OH)₃–NHSiH₃", "ωB97M-V": -71.6, "PBE0-D3(BJ)": -68.0, "r²SCAN-D4": -76.7, "LC-ωPBE-D3(BJ)": -66.6, "CCSD(T)": -71.5, "ωB97M-V in C-PCM": -73.3}], "agreement": {"margin": 4.0, "all methods": {"on_each_member's_sign": {"agree": 2, "disagree": 0}, "on_each_pair's_order": {"agree": 1, "disagree": 0}}, "PBE0-D3(BJ) against ωB97M-V": {"on_each_member's_sign": {"agree": 2, "disagree": 0}, "on_each_pair's_order": {"agree": 1, "disagree": 0}, "mean_difference": 3.5, "mean_absolute_difference_as_percent_of_the_mean_size": 4.7, "mean_absolute_difference_in_changes_between_members_as_percent_of_their_mean_size": 2.9}, "r²SCAN-D4 against ωB97M-V": {"on_each_member's_sign": {"agree": 2, "disagree": 0}, "on_each_pair's_order": {"agree": 1, "disagree": 0}, "mean_difference": -5.05, "mean_absolute_difference_as_percent_of_the_mean_size": 6.7, "mean_absolute_difference_in_changes_between_members_as_percent_of_their_mean_size": 1.4}, "LC-ωPBE-D3(BJ) against ωB97M-V": {"on_each_member's_sign": {"agree": 2, "disagree": 0}, "on_each_pair's_order": {"agree": 1, "disagree": 0}, "mean_difference": 4.65, "mean_absolute_difference_as_percent_of_the_mean_size": 6.2, "mean_absolute_difference_in_changes_between_members_as_percent_of_their_mean_size": 10.1}, "CCSD(T) against ωB97M-V": {"on_each_member's_sign": {"agree": 2, "disagree": 0}, "on_each_pair's_order": {"agree": 1, "disagree": 0}, "mean_difference": -0.7, "mean_absolute_difference_as_percent_of_the_mean_size": 1.1, "mean_absolute_difference_in_changes_between_members_as_percent_of_their_mean_size": 23.2}, "ωB97M-V in C-PCM against ωB97M-V": {"on_each_member's_sign": {"agree": 2, "disagree": 0}, "on_each_pair's_order": {"agree": 1, "disagree": 0}, "mean_difference": -2.5, "mean_absolute_difference_as_percent_of_the_mean_size": 3.3, "mean_absolute_difference_in_changes_between_members_as_percent_of_their_mean_size": 23.2}}}]}